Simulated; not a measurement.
{"formula": "KAg2AsCl6", "space_group": "R3", "property": "refractive index and optical absorption", "method": {"name": "r²SCAN+rVV10 by independent particles, moved to HSE06's gap, without excitons, local fields, phonons or spin–orbit coupling", "program": "dft", "known_error": "In our tests on 54 crystals with direct gaps over 1.2 eV, it missed the refractive index measured below the gap by 3% on average, while Abbe numbers were about a quarter too high, and absorption near the edge was often only half the measured."}, "notes": ["The onsets share the error of HSE06's gap. In our tests on 80 compounds of Cu or Ag, HSE06 missed the measured gap by 0.35 eV on average, and was usually too narrow.", "The remaining notes are on the crystal's structure and ground state.", "r²SCAN+rVV10 puts Cu's and Ag's filled d levels too high, so such a compound's gap is typically 1 to 2 eV too narrow, and can close."], "caution": "Some of these results are doubtful; see the notes after them.", "structure": {"cell": {"a": 6.933, "c": 18.473}, "sites": [["K", "3a", 0, 0, 0], ["Ag", "3a", 0, 0, 0.1907], ["Ag", "3a", 0, 0, 0.7309], ["As", "3a", 0, 0, 0.5277], ["Cl", "9b", 0.0212, 0.3472, 0.1145], ["Cl", "9b", 0.0865, 0.722, 0.2726]], "relaxed_in": "r²SCAN+rVV10", "starting_structure": "a calculated one from the Alexandria database"}, "values": {"refractive_index_at_long_wavelengths": 1.99, "electronic_permittivity": 3.95, "refractive_index_at_589_nm": 2.06, "refractive_index_at_589_nm_by_polarisation": {"across c": 2.07, "along c": 2.03}, "birefringence_at_long_wavelengths": 0.031, "birefringence_at_589_nm": 0.039, "abbe_number": 19, "onset_of_direct_absorption_at_1_per_μm_eV": 3.99, "onset_above_band_gap_eV": 0.03, "onset_of_direct_absorption_at_10_per_μm_eV": 4.28, "direct_absorption_at_589_nm_per_μm": 0, "efficiency_of_an_ideal_solar_cell_0.5_μm_thick_by_direct_absorption_percent": 0.0}, "ground_state": {"method": "r²SCAN+rVV10", "program": "dft", "energy_above_hull_meV_per_atom": 62, "magnetic_order": "none"}, "notes_on_the_results": {"notes": ["Every transition is moved up by 1.05 eV, which makes the least direct gap 3.97 eV, as in HSE06. That is also its band gap, to within 0.02 eV.", "The transition across r²SCAN+rVV10's least direct gap, at Γ, is weak: its Kane energy 2|p|²/m is 0.53 eV, as a mean over polarisations (0.79 across c and 0.00 along c). That is summed over the 2 transitions within about 0.03 eV of the lowest. The first transition at that point whose mean Kane energy is 1 eV or more lies 1.19 eV higher.", "Some polarisation reaches 1 per μm at 3.98 eV, and at 4.19 eV all of them do, a spread of 0.22 eV. By axis, it is first reached at 3.98 eV across c and 4.19 eV along c.", "Up to 11 eV, the mean ε₂, smoothed by 0.1 eV, has peaks of 4.8 at 4.8 eV, 3.2 at 5.9 eV, 5.5 at 7.3 eV and 3.4 at 9.2 eV.", "Spin–orbit coupling, which is left out, narrows the band gap by 0.08 eV, and may move the onsets by as much.", "The remaining notes are on the crystal's structure and ground state.", "The crystal's relaxation moved far from the starting structure."]}, "run_times": {"this_property": ["HSE06 single point with band energies (10 atoms, 50 k-points, bands at 2 k-points): 21 s on 16 vCPUs (Intel Xeon).", "r²SCAN+rVV10 single point with independent-particle optics (10 atoms, 4×4×4 k-mesh, 99 bands, k·p interpolation between the k-points): 33 s on 4 vCPUs (Intel Xeon).", "r²SCAN+rVV10 single point with independent-particle optics (10 atoms, 4×4×4 k-mesh, 1 k-point for the optics, 21 empty bands): 40 s on 4 vCPUs (Intel Xeon).", "Together these used 10 vCPU-minutes."]}}